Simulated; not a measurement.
{"formula": "MoO2F2", "space_group": "Pmc2_1", "property": "band gap", "method": {"name": "HSE06, without phonons or spin–orbit coupling, but for the values that name the coupling", "program": "dft"}, "notes": ["HSE06's band edges were sought on its k-mesh, at points where the ground state's bands lie at or near their edges, and where its own levels pointed to a narrower gap. So a place that symmetry doesn't fix is usually taken from those bands, and is only rough.", "Coordinates of k are in the reciprocal axes of the conventional cell."], "caution": "The crystal's structure or ground state is in some doubt; see the notes after the results.", "structure": {"cell": {"a": 6.38, "b": 3.944, "c": 7.793}, "sites": [["Mo", "2a", 0, 0.0614, 0], ["O", "2a", 0, 0.0063, 0.219], ["O", "2a", 0, 0.4935, 0.9765], ["F", "4c", 0.278, 0.0289, 0.4558]], "relaxed_in": "r²SCAN+rVV10", "starting_structure": "a calculated one from the Alexandria database"}, "values": {"band_gap_eV": 4.02, "gap_type": "indirect", "valence_top_at": "zone-boundary point k = (0.5, 0.5, 0)", "conduction_bottom_at": "near k = (0, 0.05, 0)", "least_direct_gap_eV": 4.7, "least_direct_gap_at": "zone-boundary point k = (0.5, 0.5, 0)", "band_gap_with_spin_orbit_eV": 3.99}, "ground_state": {"method": "r²SCAN+rVV10", "program": "dft", "energy_above_hull_meV_per_atom": 61, "band_gap_eV": 3.04, "magnetic_order": "none"}, "notes_on_the_results": {"notes": ["The gap with spin–orbit coupling is HSE06's, less the 0.03 eV that the coupling takes from the gap in r²SCAN on this structure.", "The remaining notes are on the crystal's structure and ground state.", "The crystal lies 61 meV per atom above another structure of this formula, one from Alexandria in space group Cmcm."], "on_the_method": {"known_error": "In our tests on 35 oxides of early transition metals to which it gave over 4 eV, HSE06's gap was always wider than the measured one, mostly an edge of absorption, by 1.0 eV on average."}}, "run_times": {"this_property": ["HSE06 single point with band energies (10 atoms, 45 k-points, bands at 6 k-points): 19 s on 16 vCPUs (AMD EPYC).", "r²SCAN single point, 2 runs (10 atoms): 8 s (54 k-points) and 14 s (200 k-points) on 4 vCPUs (AMD EPYC).", "r²SCAN single point with band energies, 3 runs (10 atoms, 54 k-points): from 9 s (bands at 18 k-points) to 20 s (bands at 87 k-points) on 4 vCPUs (AMD EPYC), summing to 38 s.", "r²SCAN+SOC single point with band energies (10 atoms, 54 k-points, with a search for the band edges over many further k-points): 28 s on 16 vCPUs (AMD EPYC).", "Together these used 17 vCPU-minutes.", "Of these, the runs added for a study of the band edges with spin–orbit coupling (methods run: r²SCAN, r²SCAN+SOC) used 11 vCPU-minutes.", "A calculation may also rest on runs that weren't added for it."]}}